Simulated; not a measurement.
{"formula": "Ta4Nb2Ga3C3", "space_group": "C2/c", "property": "plasma frequency and Fermi velocity", "method": {"name": "r²SCAN", "program": "The DFT code and BoltzTraP2 26.3.1", "known_error": "In our tests on 28 metals, its plasma frequencies missed the measured ones by 13% in the median and were mostly too high, most of all in the magnets Fe and FeSn, at 1.7 and 2.6 times the measured."}, "notes": ["BoltzTraP2 interpolated the bands from 3589 irreducible k-points. The sums over the Fermi surface are at 300 K, without spin–orbit coupling. The plasma frequency is Drude's, unscreened. All electrons are taken to have one mean free path λ, which isn't calculated. Correlations that make electrons heavier are left out."], "structure": {"cell": {"a": 9.354, "b": 5.401, "c": 13.907, "beta": 102.95}, "sites": [["Ta", "8f", 0.1133, 0.0848, 0.0899], ["Ta", "8f", 0.2208, 0.0826, 0.41], ["Nb", "8f", 0.052, 0.4174, 0.9083], ["Ga", "4e", 0, 0.9221, 0.25], ["Ga", "8f", 0.1694, 0.414, 0.2503], ["C", "4c", 0.25, 0.25, 0], ["C", "8f", 0.0842, 0.2475, 0.5]], "relaxed_in": "r²SCAN", "starting_structure": "a calculated one from the Open Quantum Materials Database"}, "values": {"plasma_frequency_eV": 4.44, "rms_fermi_velocity_1e5_m_per_s": 5.27, "resistivity_times_mean_free_path_1e-16_ohm_m2": 14.4, "lowest_plasma_frequency_eV": 2.49, "highest_plasma_frequency_eV": 5.14, "resistivity_times_mean_free_path_along_best_axis_1e-16_ohm_m2": 11.1, "resistivity_times_mean_free_path_along_worst_axis_1e-16_ohm_m2": 35.4}, "ground_state": {"method": "r²SCAN", "program": "dft", "energy_above_hull_meV_per_atom": 6, "magnetic_order": "none"}, "notes_on_the_results": {"notes": ["The plasma frequency is 5.14 eV along b, 5.14 along a and 2.49 normal to the ab plane, with a root mean square of 4.44. On their own k-mesh, these sums have 0.39 states per eV and atom at the Fermi level.", "The resistivity times λ is 11.1 × 10⁻¹⁶ Ω m² along b, 11.1 along a and 35.4 normal to the ab plane, with a harmonic mean of 14.4."]}, "run_times": {"this_property": ["r²SCAN single point with band energies, 13 runs (24 atoms, 144 k-points): from 40 s (bands at 320 k-points) to 3.0 min (bands at 898 k-points) on 16 vCPUs, summing to 21 min.", "BoltzTraP2, band interpolation and Boltzmann transport, 4 runs (24 atoms, 9 bands): from 5 s (70 irreducible k-points) to 15 s (1,214 irreducible k-points) on 4 vCPUs (AMD EPYC), summing to 31 s.", "BoltzTraP2, band interpolation and Boltzmann transport (24 atoms, 9 bands, 3,589 irreducible k-points): 33 s on 32 vCPUs (Intel Xeon).", "Together these used 6.0 vCPU-hours."]}}